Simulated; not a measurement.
{"formula": "Ba4Nb2TeO12", "space_group": "R3m", "property": "point defect", "of": {"defect": "Te on Nb's site", "site": ["Nb", "3a", 0, 0, 0.8642]}, "method": {"name": "HSE06 supercell at one k-point, with the atoms held where r²SCAN left them after a search in PBEsol, and corrected for its size", "program": "VASP 6.6.1, with our DFT code for the band gap and the permittivities, and pydefect 0.10.1 for the correction"}, "notes": ["Charges from +1 to −1 were calculated, in a supercell of 57 atoms whose images lie 10.0 Å apart. There, at one mean-value k-point, away from Γ, VASP relaxed twelve defect structures with PBEsol, and then, with r²SCAN, the best at each charge that the defect held. A relaxation stops, often at its first step in the second functional, once it is predicted to gain under 4 meV more in the first or 8 meV in the second, and that gain is counted. One that runs out of steps may have up to 50 meV left. The size correction (after Kumagai and Oba) uses a static permittivity of 17 to 35 by axis. Of two sites it is on the one that is lowest at a charge of +1, by 0.43 eV in PBEsol. Its other charges were started only there, and on another site its levels may differ.", "Only the nearest neighbours are listed, so longer bonds may be left out.", "In such a compound of Nb, HSE06's gap may be too wide as well as too narrow, and the levels' depths err with it.", "The remaining notes are on the crystal's structure and ground state.", "In a wide-gap oxide of Ti, V, Nb, Ta, Mo or W, the gap in r²SCAN is typically 0 to 15% below the measured edge of absorption, by our tests."], "caution": "Some of these results are doubtful; see the notes after them.", "structure": {"cell": {"a": 5.793, "c": 28.393}, "sites": [["Ba", "3a", 0, 0, 0], ["Ba", "3a", 0, 0, 0.1478], ["Ba", "3a", 0, 0, 0.4228], ["Ba", "3a", 0, 0, 0.576], ["Nb", "3a", 0, 0, 0.2854], ["Nb", "3a", 0, 0, 0.8642], ["Te", "3a", 0, 0, 0.7063], ["O", "9b", 0.161, 0.839, 0.7402], ["O", "9b", 0.1695, 0.8305, 0.5023], ["O", "9b", 0.1711, 0.8289, 0.9172], ["O", "9b", 0.1721, 0.8279, 0.3299]], "relaxed_in": "r²SCAN", "starting_structure": "a guess, made by putting other elements into another crystal's structure, and relaxing or resizing it with learned potentials"}, "values": {"host_band_gap_eV": 4.43, "stable_charges": null, "transition_levels": [{"charges": "+1/-1", "above_valence_band_eV": null, "below_conduction_band_eV": null}]}, "ground_state": {"method": "r²SCAN", "program": "our DFT code", "energy_above_hull_meV_per_atom": 1, "magnetic_order": "none"}, "notes_on_the_results": {"notes": ["VASP then ran HSE06 on three of the defect's structures and on the perfect cell, with the atoms held. Those are the states that were stable in r²SCAN or might become so, and the hybrid hasn't tested any other charge. The valence-band top is the perfect cell's highest level, moved by r²SCAN's step from its k-point to the true top, and the gap of 4.4 eV is HSE06's by our DFT code. These values leave out spin–orbit coupling, which narrows the ground state's gap by 0.02 eV.", "The study in r²SCAN has these doubts. At a charge of −1, but for the move of the conduction-band bottom to HSE06's, electrons are bound hardly more deeply than in the perfect crystal, if at all, and may lie on the host. So that charge isn't counted. A separate search, for the crystal's doping limits, found this defect lower, with a formation energy at the valence-band top of 2.14 eV at a charge of −1, though perhaps on another site. So a stable charge or a level may be missing or wrong here. Whether a charge more negative than +1 is stable isn't known, since that turns on an energy that this method can't give. The hybrid ran only on its structures, so a level beside a charge of −1 isn't settled here either.", "As the Fermi level rises through the gap, the defect's charge seems to go from +1 to −1. (+1/−1) isn't settled, and came out 2.60 eV above the valence-band top and 1.83 eV below the conduction-band bottom. It takes more than one electron at once (negative U), and there the charge 0 lies 0.38 eV higher.", "Counting from the valence-band top, the study from r²SCAN's energies, in the same gap, has (+1/−1) at 2.77 eV. Not all of that study's levels are settled.", "At a charge of +1, it has 6 O at 1.86 to 2.06 Å, where Nb had 3 O at 1.83 Å. At a charge of −1, it has 3 O at 1.89 Å, where Nb had 3 O at 1.83 Å."], "on_the_method": {"known_error": "This sort of defect wasn't checked systematically, but donors' levels deeper than 0.1 eV were 0.3 eV from measured ones on average, and anion vacancies' 0.5 eV."}}, "run_times": {"this_property": ["Our DFT code, r²SCAN single point (19 atoms, 32 k-points): 12 s on 4 vCPUs (AMD EPYC).", "Our DFT code, HSE06 single point with band energies (19 atoms, 25 k-points, bands at 3 k-points): 44 s on 16 vCPUs (AMD EPYC).", "Our DFT code, r²SCAN single point with band energies (19 atoms, 64 k-points, bands at 4 k-points): 14 s on 4 vCPUs (AMD EPYC).", "Our DFT code, r²SCAN DFPT Γ-point phonons, permittivity and Born charges with their ground state (19 atoms, 32 k-points, further k-points of its own for the field's response): 43 s on 16 vCPUs (AMD EPYC).", "pydefect, finite-size charge corrections, 13 runs: 2 to 3 s each on 4 vCPUs, summing to 27 s.", "Its runs, timed or not, include those on the perfect crystal, and the semilocal search for the defect's structures."]}}